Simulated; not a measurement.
{"formula": "CoMn2Ti3(PO4)6", "space_group": "P1", "property": "band gap", "method": {"name": "HSE06, without phonons or spin–orbit coupling", "program": "dft", "known_error": "In our tests on 44 magnetic insulators of 3d metals, HSE06 missed the measured gap, mostly an edge of absorption, by 0.7 eV on average, and was usually too wide."}, "notes": ["The least direct gap is taken within one spin.", "HSE06's band edges were sought on its k-mesh, at points where the ground state's bands lie at or near their edges, and where its own levels pointed to a narrower gap. So a place that symmetry doesn't fix is usually taken from those bands, and is only rough.", "Excitations within a partly filled d shell can absorb light far below this gap.", "Coordinates of k are in the reciprocal axes of the conventional cell.", "The remaining notes are on the crystal's structure and ground state.", "r²SCAN+U can choose the wrong magnetic order, or give one to a crystal that really has none.", "With a U, an order of the d orbitals can distort a crystal far more than it really does."], "caution": "The crystal's structure or ground state is in some doubt; see the notes after the results.", "values": {"band_gap_eV": 2.53, "gap_type": "indirect, but nearly direct", "valence_top_at": "near k = (0.67, 0.33, 0.33)", "conduction_bottom_at": "Γ", "least_direct_gap_eV": 2.56, "least_direct_gap_at": "Γ", "sizes_of_the_largest_moments_within_atomic_spheres_μB": {"Mn": 4.36, "Co": 2.62}}, "structure": {"cell": {"a": 8.558, "b": 8.567, "c": 8.568, "alpha": 60.12, "beta": 60.09, "gamma": 60.16}, "sites": [["Co", "1a", 0, 0, 0], ["Mn", "1a", 0.3574, 0.3594, 0.3607], ["Mn", "1a", 0.8583, 0.8627, 0.8634], ["Ti", "1a", 0.2085, 0.2116, 0.2126], ["Ti", "1a", 0.5018, 0.5045, 0.5061], ["Ti", "1a", 0.712, 0.7155, 0.7156], ["P", "1a", 0.1021, 0.4021, 0.8142], ["P", "1a", 0.3155, 0.9027, 0.6051], ["P", "1a", 0.3983, 0.8123, 0.1072], ["P", "1a", 0.602, 0.3188, 0.9036], ["P", "1a", 0.8094, 0.1062, 0.402], ["P", "1a", 0.9005, 0.6043, 0.3196], ["O", "1a", 0.0515, 0.247, 0.8384], ["O", "1a", 0.096, 0.4428, 0.3018], ["O", "1a", 0.127, 0.901, 0.7656], ["O", "1a", 0.1633, 0.3555, 0.9799], ["O", "1a", 0.243, 0.8351, 0.0578], ["O", "1a", 0.2646, 0.4378, 0.619], ["O", "1a", 0.2977, 0.0982, 0.4438], ["O", "1a", 0.3513, 0.9787, 0.1678], ["O", "1a", 0.377, 0.7486, 0.5244], ["O", "1a", 0.4352, 0.6173, 0.2691], ["O", "1a", 0.4407, 0.2998, 0.0994], ["O", "1a", 0.4779, 0.861, 0.6662], ["O", "1a", 0.5207, 0.3803, 0.7498], ["O", "1a", 0.5918, 0.807, 0.9407], ["O", "1a", 0.6139, 0.2679, 0.4396], ["O", "1a", 0.6621, 0.4818, 0.8619], ["O", "1a", 0.7459, 0.5239, 0.3809], ["O", "1a", 0.7632, 0.1313, 0.9008], ["O", "1a", 0.8031, 0.9401, 0.5958], ["O", "1a", 0.8335, 0.0578, 0.2458], ["O", "1a", 0.8583, 0.6654, 0.482], ["O", "1a", 0.8995, 0.7647, 0.1312], ["O", "1a", 0.9366, 0.596, 0.8075], ["O", "1a", 0.9753, 0.1671, 0.3563]], "relaxed_in": "r²SCAN+U (U = 2.3 eV on Co, 1.7 eV on Mn and 1.4 eV on Ti)", "starting_structure": "a calculated one from the Materials Project"}, "ground_state": {"method": "r²SCAN+U", "program": "dft", "energy_above_hull_meV_per_atom": 15, "band_gap_eV": 1.76, "magnetic_order": "ferromagnetic", "kind_of_order_is_decided_in_this_method": false}, "notes_on_the_results": {"notes": ["Both edges belong to the minority spin.", "The remaining notes are on the crystal's structure and ground state.", "The crystal's structure is within 0.1 Å of space group R3.", "The crystal's relaxation began in space group R3 with 36 atoms in the primitive cell, and didn't keep that symmetry.", "The magnetic order is undecided, since the lowest states are too close to rank with confidence."]}, "run_times": {"this_property": ["HSE06 single point with band energies (36 atoms, 3×3×3 k-mesh, bands at 8 k-points, spin-polarised): 3.8 min on 32 vCPUs (AMD EPYC)."]}}